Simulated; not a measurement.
{"material": "amorphous Al₆₁Zr₂₂Hf₁₁Si₆ oxide", "family": "amorphous high-κ oxides", "design": {"base": "Al", "second": "Hf", "second_percent": 11, "third": "Si", "third_percent": 6, "fourth": "Zr", "fourth_percent": 22, "nitrogen": 0}, "nominal_atomic_percent": {"Al": 22.63, "Hf": 4.08, "O": 62.89, "Si": 2.23, "Zr": 8.16}, "method": "The learned potential PET-MAD-S 1.6 cooled 6 melts of about 98 atoms (starting temperature 3500 to 4100 K) at 76 to 90 K/ps, with its pressure corrected to DFT's, to 45% of their starting temperature, and then to 300 K in a few ps. r²SCAN+rVV10 then relaxed each glass's atoms and volume at 0 K. Springs kept the hot anions from pairing. So fast a quench leaves more disorder than a real glass has, and the composition may really crystallise or unmix. VASP then calculated the cells in r²SCAN+rVV10 at one k-point, without spin. A cell counts as relaxed if no force is over 0.15 eV/Å. A learned potential proposes how the ions follow a strain or a field, and directions in which it slides are pinned. That can leave one cell's modulus a fifth too high. The moduli are Voigt's averages, an upper bound. Neighbours are counted within 1.32 times the cation's usual distance to its three nearest anions, and their means are over the cations. The mean bond length averages each kind of bond's median. The formation energy is from the elements' crystals and molecules, whose runs had their own cutoff and k-meshes, with no correction. The electrons' responses are plain r²SCAN's. The spectrum is of independent electrons on a finer mesh, with the empty bands raised by HSE06's shift. Tauc's line is fitted where α is 30,000 to 200,000 per cm, and no gap is given where it ends well below the cells' lowest transitions. The index is at 633 nm, from ε∞ in a finite field, with that spectrum's dispersion.", "check_against_measurements": {"summary": "Against measurements on dense films and bulk glasses of oxides and oxynitrides, this method's mean error, and its root-mean-square error in a change, were: density 1% low and 5% (45 cases); Young's modulus 18% low and 21% (29 cases); index 1% high and 3% (34 cases); dielectric constant κ 3% low and 37% (76 cases); Tauc gap 13% low and 23% (31 cases, and 1 with no value). Over amorphous materials of all sorts, they were 1% high and 2% for 50 bond lengths, and 1% high and 13% for 53 coordination numbers. No formation energy or thermal conductivity was compared.", "properties": {"density": {"bar": "met", "least_change_taken_as_resolved": "12%"}, "Young's modulus": {"bar": "missed, with an error in a change of 21% (23% among films), against a bar of 11% and 64% for predicting no change", "least_change_taken_as_resolved": "26%"}, "refractive index": {"bar": "missed, with an error in a change of 4.1% among films, against a bar of 3.5% and 19% for predicting no change", "least_change_taken_as_resolved": "7%"}, "dielectric constant κ": {"bar": "missed, with an error in a change of 37% (45% among films), against a bar of 15% and 90% for predicting no change", "least_change_taken_as_resolved": "57%"}, "Tauc gap": {"bar": "missed, with an error in a change of 23%, against a bar of 9% and 39% for predicting no change", "least_change_taken_as_resolved": "26%"}, "mean bond length": {"bar": "missed, with an error in a change of 2.7% among films, against a bar of 2% and 22% for predicting no change", "least_change_taken_as_resolved": "4%"}, "mean coordination number": {"bar": "missed, with an error in a change of 13% (15% among films), against a bar of 10% and 69% for predicting no change", "least_change_taken_as_resolved": "17%"}}}, "density_g_per_cm3": {"mean": 4.634, "standard_error": 0.073, "cells": 6}, "youngs_modulus_gpa": {"mean": 151.027, "standard_error": 9.735, "cells": 6}, "refractive_index": {"mean": 1.852, "standard_error": 0.012, "cells": 4}, "static_dielectric_constant": {"mean": 12.378, "standard_error": 0.252, "cells": 4}, "tauc_gap_ev": {"mean": 5.618, "standard_error": 0.061, "cells": 4}, "mean_coordination": {"mean": 5.203, "standard_error": 0.079, "cells": 6}, "mean_bond_length_angstrom": {"mean": 1.935, "standard_error": 0.007, "cells": 6}, "formation_energy_ev_per_atom": {"mean": -3.366, "standard_error": 0.006, "cells": 6}, "reuss_lower_bound_on_youngs_modulus_gpa": 131.984, "neighbours": {"Al": {"O": {"number": 4.636, "median_distance_angstrom": 1.813}}, "Hf": {"O": {"number": 6.417, "median_distance_angstrom": 2.112}}, "O": {"Al": {"number": 1.663, "median_distance_angstrom": 1.813}, "Hf": {"number": 0.418, "median_distance_angstrom": 2.112}, "Si": {"number": 0.144, "median_distance_angstrom": 1.628}, "Zr": {"number": 0.842, "median_distance_angstrom": 2.139}}, "Si": {"O": {"number": 4.077, "median_distance_angstrom": 1.628}}, "Zr": {"O": {"number": 6.458, "median_distance_angstrom": 2.139}}}, "spectrum": {"note": "Near and below the gap it includes the defect states that so fast a quench leaves.", "photon_energy_ev": [4.6, 5.1, 5.6, 6.1, 6.6, 7.1, 7.6, 8.1, 8.6], "epsilon_2": [0.0, 0.004, 0.028, 0.234, 0.836, 1.579, 2.315, 2.834, 3.091]}, "notes_on_the_results": {"remarks": ["HSE06's highest filled and lowest empty levels at Γ, which may be a defect's, lie 5.72, 5.62, 5.23, 4.90 eV apart in the cells. It puts the six levels on each side of the gap 1.21 eV further apart, on average, than r²SCAN does.", "Tauc's line is fitted to the cells' mean r²SCAN spectrum of independent electrons, raised by that much, where α is 30,000 to 200,000 cm⁻¹. α first reaches 10,000 cm⁻¹ at 5.75 eV and 100,000 cm⁻¹ at 6.55 eV.", "The cells' own indices are 1.836, 1.849, 1.886, 1.836, and those cells' mean density is 4.552 g/cm³."]}, "run_times": ["melt and quench on the learned potential PET-MAD-S 1.6 (with VASP's single points, to correct its pressure), 6 runs (97 to 100 atoms): 5,903 to 8,176 s each on 4 vCPUs (AMD EPYC).", "r²SCAN+rVV10 relaxation in VASP, 6 runs (97 to 100 atoms): 294 to 685 s each on 16 vCPUs (AMD EPYC, Intel Xeon).", "r²SCAN response to a field in VASP, 4 runs (97 to 100 atoms): 847 to 1,303 s each on 16 vCPUs (AMD EPYC, Intel Xeon).", "r²SCAN+rVV10 force constants in VASP, 4 runs (97 to 100 atoms): 555 to 756 s each on 16 vCPUs (AMD EPYC, Intel Xeon).", "r²SCAN+rVV10 elastic constants in VASP, 6 runs (97 to 100 atoms): 596 to 1,908 s each on 16 vCPUs (AMD EPYC, Intel Xeon).", "HSE06 levels in VASP, 4 runs (97 to 100 atoms): 166 to 215 s each on 16 vCPUs (AMD EPYC, Intel Xeon).", "r²SCAN optical spectrum in VASP, 4 runs (97 to 100 atoms): 426 to 908 s each on 16 vCPUs (AMD EPYC, Intel Xeon)."]}